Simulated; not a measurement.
{"formula": "C10H14N2O8P2Zn2", "space_group": "P2_1/c", "property": "effective masses", "method": {"name": "r²SCAN+rVV10 without spin–orbit coupling or phonons, as the bare bands' conductivity masses, averaged over each edge's carriers at 300 K", "program": "The DFT code and BoltzTraP2 26.3.1"}, "notes": ["A carrier's mass is the harmonic mean over directions.", "The distance to the next band is the least at one k-point, among the states within 0.1 eV of the edge.", "A density-of-states mass gives the effective density of states at 300 K, and can lie under the conductivity mass where a band isn't parabolic.", "Values are capped at 50 mₑ. A heavier mass is only rough, and the interpolation's noise can make it far too light.", "Coordinates of k are in the reciprocal axes of the conventional cell.", "The remaining notes are on the crystal's structure and ground state.", "The gap in r²SCAN+rVV10 is typically 20 to 30% too narrow, by our tests."], "caution": "Some of these results are doubtful; see the notes after them.", "values": {"electron_mass_mₑ": 9.1, "electron_masses_by_direction_mₑ": {"along b": 4.1, "along c": 13, "normal to the bc plane": "over 50"}, "electron_mass_within_layers_mₑ": 6.9, "electron_density_of_states_mass_mₑ": 11, "effective_density_of_conduction_states_at_300_K_per_cm3": 9e+20, "conduction_bottom_at": "near k = (0, 0.4, 0)", "distance_to_the_next_conduction_band_eV": 0.0, "hole_mass_mₑ": "over 50", "hole_masses_by_direction_mₑ": {"along b": 40, "at 13° from the normal to the ab plane": "over 50", "at 13° from a": "over 50"}, "hole_mass_within_layers_mₑ": "over 50", "hole_density_of_states_mass_mₑ": 22, "effective_density_of_valence_states_at_300_K_per_cm3": 2.5e+21, "valence_top_at": "near k = (0, 0.4, 0)", "distance_to_the_next_valence_band_eV": 0.0}, "structure": {"cell": {"a": 11.209, "b": 5.072, "c": 16.4, "beta": 123.74}, "sites": [["N", "4e", 0.1903, 0.2025, 0.2478], ["H", "4e", 0.0542, 0.2454, 0.901], ["H", "4e", 0.0893, 0.5985, 0.7713], ["H", "4e", 0.1579, 0.1409, 0.5385], ["H", "4e", 0.2618, 0.6719, 0.5315], ["H", "4e", 0.2835, 0.0086, 0.7112], ["H", "4e", 0.4763, 0.5721, 0.7405], ["H", "4e", 0.4717, 0.6388, 0.8285], ["Zn", "4e", 0.3275, 0.2209, 0.8915], ["C", "4e", 0.0201, 0.5832, 0.6197], ["C", "4e", 0.0388, 0.0435, 0.0517], ["C", "4e", 0.0979, 0.0002, 0.2161], ["C", "4e", 0.1348, 0.255, 0.0857], ["C", "4e", 0.2077, 0.1713, 0.6832], ["P", "4e", 0.339, 0.6984, 0.9991], ["O", "4e", 0.2677, 0.072, 0.4623], ["O", "4e", 0.3251, 0.6459, 0.4148], ["O", "4e", 0.4587, 0.7199, 0.7705], ["O", "4e", 0.4926, 0.6749, 0.0885]], "relaxed_in": "r²SCAN+rVV10", "starting_structure": "a measured one from the Crystallography Open Database"}, "ground_state": {"method": "r²SCAN+rVV10", "program": "dft", "energy_above_hull_meV_per_atom": 185, "magnetic_order": "none"}, "notes_on_the_results": {"notes": ["Electrons, whose edge lies at a point near k = (0, 0.4, 0): 4.09 mₑ along b, 12.6 along c and 160 normal to the bc plane, with a harmonic mean of 9.08. Within the layers the mass runs from 4.09 mₑ along b to 21.4 at 9° from the normal to the ab plane, with a harmonic mean of 6.86. Their density-of-states mass, with all bands and valleys, is 10.9 mₑ. At the edge's own wavevector, the next band lies 0.04 eV higher. Among the states within 0.1 eV of the edge, that vertical distance falls to zero.", "Holes, whose edge lies at a point near k = (0, 0.4, 0): 40.3 mₑ along b, 120 at 13° from the normal to the ab plane and 210 at 13° from a, with a harmonic mean of 79. Within the layers the mass runs from 40.3 mₑ along b to 120 at 9° from the normal to the ab plane, with a harmonic mean of 61, or 44.6 with the heavier counted as 50. Their density-of-states mass, with all bands and valleys, is 21.7 mₑ. At the edge's own wavevector, the next band lies 0.03 eV lower. Among the states within 0.1 eV of the edge, that vertical distance falls to zero."], "on_the_method": {"known_error": "We have no test on bands as narrow as its electrons' and holes', whose masses depend strongly on the functional, and whose real carriers often hop as small polarons."}}, "run_times": {"this_property": ["r²SCAN+rVV10 single point with band energies, 6 runs (76 atoms, 12 k-points): from 11 s (bands at 2 k-points) to 2.3 min (bands at 320 k-points) on 16 vCPUs (AMD EPYC), summing to 6.4 min.", "BoltzTraP2, band interpolation and Boltzmann transport (76 atoms, 10 bands, 226 irreducible k-points): 4 s on 4 vCPUs (AMD EPYC).", "Together these used 1.7 vCPU-hours."]}}